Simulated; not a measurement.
{"step": "SiH3SiH2SiH2* → SiH3SiH2* + SiH2*", "face": "CoSi(100)", "about": "Part of a network of reactions for the thermal atomic layer deposition of CoSi on itself. The slab was cut from the crystal at rev-vdW-DF2's lattice (a = 4.419 Å), and is 7.5 Å thick, with its lowest 50% of atoms held and Co and Si outermost. In rev-vdW-DF2 it had the lowest surface energy, by only 1 to 3%, of 29 endings of 6 low-index faces that aren't polar, each in its smallest cell, at chemical potentials midway between those of the film's equilibria with its two neighbouring solids. In rev-vdW-DF2's tests of this slab with Cl, CO and an adatom, a finer k-mesh than the energies' moved an energy of adsorption by up to 0.008 eV (0.5%), a wider cell (where the site was the same) by 0.005 eV (0.3%), and more held layers by 0.01 eV (0.7%), where the percentages are of those energies' mean size. The clean slab has no moment in rev-vdW-DF2, but r²SCAN+rVV10 has a magnetic state that is 20 meV an atom lower, which isn't used.", "method": "Plane-wave PAW DFT in our DFT code. rev-vdW-DF2 made the structures and vibrations, from starts that learned potentials proposed, and r²SCAN+rVV10, optB88-vdW and RPBE are single points on those structures. optB88-vdW is close kin to rev-vdW-DF2, so their agreement shows little, and RPBE has no dispersion, so it binds large fragments too weakly. A star marks what is adsorbed. Each fragment is alone in its cell on a clean face, where a film that grows is crowded and rough. Energies are electronic, with no zero-point energy unless they say so. The slab is Co48Si48, with its lowest 48 atoms held, in a cell of 1.17 nm² by 25 Å, with a dipole correction. Its k-mesh is 2×2 shifted for structures and 3×3 for energies, which are extrapolated from a Gaussian smearing of 0.2 eV. Each energy had a search for lower electronic states. rev-vdW-DF2's also tested for a magnet, and the other methods have spin only where it found one. Wavenumbers are with the slab held still, so by the reduced mass the stretch of a bond to one of its atoms is too low, by up to about half where that atom is much the lighter. Reactants and products are each at their lowest found, and apart, from runs that aren't among those timed here. Atoms count as bonded within 1.22 times the sum of their covalent radii plus 0.1 Å, and hollows of different stacking aren't told apart.", "search": "The learned potential PET-MAD began 18 scans and 40 guesses with the bonds half made, and refined the lowest, which it also tried at 24 other places. Another learned potential climbed from 32 copies of the lowest tops. DFT tried 1 of the lowest paths, and a lower one may exist. Moves between sites and conformers are taken to be faster than the step. One calculator jumped between all these structures, which is the likely cause of any warning on its trajectory's energy.", "known_errors": ["Against 15 barriers of small molecules on Ru, Rh, Ir and NiAl, derived from measurements (three are those of functionals that match molecular beams, one of them RPBE), the mean absolute error was 0.41 eV (46% of the mean size) in rev-vdW-DF2, 0.50 (55%) in r²SCAN+rVV10, 0.35 (39%) in optB88-vdW and 0.16 (18%) in RPBE. On average rev-vdW-DF2 put the 7 from the gas 0.56 eV (77%) too low, the 5 splittings on the surface 0.29 eV (31%) too low and the 3 recombinations 0.28 eV (22%) too high. In rev-vdW-DF2, 29 differences between them of over 0.2 eV (0.87 on average) were 58% off, and 86% had the right sign. So rev-vdW-DF2 missed our pass mark (0.2 eV and 25%, with differences under 50% off and 85% right in sign). RPBE met it. Trends between faces are barely tested. No measured case had a halogen, a precursor or a large ligand, or was on Mo or a silicide.", "A random 162 steps were searched again on PET-MAD alone, about three times as hard and from another seed. In rev-vdW-DF2 its top was over 0.1 eV lower (about 14% of a typical barrier) in 24, and that much higher in 11. Only 10 of the lower ones were converged saddles that lead to the products, and those were at most 0.5 eV lower.", "As a test of the program alone, VASP made r²SCAN+rVV10 single points on the same structures for 1099 steps of smaller fragments without spin. Its barriers differed from our DFT code's by a mean 0.004 eV (0.6% of their mean size), and by at most 0.03."], "outcome": "On the lowest proposed path DFT couldn't converge this step's saddle, so the barrier is only an estimate, which may be too high or too low. The top is no stationary point: DFT relaxed it with its reacting coordinates held where PET-MAD's path was highest, and with springs on any other bond within the adsorbate that was about to part. ", "reaction_energy_eV": {"rev-vdW-DF2": 0.03, "r²SCAN+rVV10": -0.03, "optB88-vdW": 0.09, "RPBE": 0.05, "range": "0.12 eV, of values near zero (0.12 eV without RPBE)", "signs": "too near zero to tell"}, "in_rev-vdW-DF2": {"apart": {"SiH3SiH2SiH2*": "Si to 2 Co and 2 Si; H to 1 Co (×3); Si to 1 Co and 1 Si (×2)", "SiH2*": "Si to 2 Co and 1 Si; H to 1 Co", "SiH3SiH2*": "Si to 2 Co and 3 Si; H to 1 Co (×2); Si to 1 Co and 1 Si"}, "at_the_top": {"bonds_to_the_slab_Å": {"Si1–Co(s)": [2.23, 2.26], "Si1–Si(s)": [2.44, 2.82], "H2–Co(s)": [1.61], "Si4–Co(s)": [2.32], "Si4–Si(s)": [2.35], "H6–Co(s)": [1.61], "Si7–Co(s)": [2.35], "Si7–Si(s)": [2.84], "H9–Co(s)": [1.53]}, "own_bonds_Å": {"Si1–H2": 1.74, "Si1–H3": 1.49, "Si4–H5": 1.5, "Si4–H6": 1.67, "Si4–Si7": 2.39, "Si7–H8": 1.51, "Si7–H9": 1.77, "Si7–H10": 1.5}, "bader_charge_e": 0.12, "bader_charges_e": {"Si1": 1.23, "Si4": 0.94, "Si7": 1.72}, "work_function_eV": {"clean": 4.79, "with_it": 4.68}, "d_band_centre_of_the_bonded_atoms_when_clean_eV": -1.12, "largest_move_of_a_slab_atom_Å": 0.19, "structure_Å": "Si1 0.00 0.00 1.25; H2 -1.53 0.77 1.60; H3 0.44 -0.47 2.59; Si4 1.76 2.53 2.01; H5 0.81 2.32 3.15; H6 1.52 4.13 1.57; Si7 3.89 1.45 2.19; H8 3.63 0.58 3.39; H9 4.58 -0.02 1.50; H10 5.04 2.35 2.56; Co(s) 0.60 -0.15 -0.89; Si(s) -1.04 -1.79 -0.04; Si(s) 2.10 1.39 -0.01; Co(s) -1.85 0.50 0.05; Co(s) 1.18 3.65 0.07; Co(s) 4.28 0.49 0.08"}}, "run_times": ["a search for a fragment's poses with the learned potential PET-MAD (106 atoms): 1,132 s on 16 vCPUs (AMD EPYC).", "a search for a step's saddles with the learned potential PET-MAD (106 atoms): 1,644 s on 16 vCPUs (AMD EPYC).", "rev-vdW-DF2 search for a saddle and its ends in our DFT code, with the learned potential PET-MAD choosing the steps, 2 runs (106 atoms): 219 to 2,047 s each on 16 vCPUs (AMD EPYC).", "rev-vdW-DF2 relaxation of a slab in our DFT code (96 atoms): 26 s on 16 vCPUs (AMD EPYC).", "rev-vdW-DF2 single point on a slab in our DFT code, with a search for lower electronic states, 3 runs (96 to 106 atoms): 18 to 471 s each on 16 vCPUs (AMD EPYC).", "r²SCAN+rVV10 single point on a slab in our DFT code, with a search for lower electronic states, 2 runs (96 to 106 atoms): 173 to 178 s each on 16 vCPUs (AMD EPYC).", "optB88-vdW single point on a slab in our DFT code, with a search for lower electronic states, 2 runs (96 to 106 atoms): 42 to 86 s each on 16 vCPUs (AMD EPYC).", "RPBE single point on a slab in our DFT code, with a search for lower electronic states, 2 runs (96 to 106 atoms): 36 to 67 s each on 16 vCPUs (AMD EPYC).", "searches for saddles and their ends with a learned potential, and not DFT (106 atoms): 8 s on one shared H100.", "rev-vdW-DF2 force constants of an adsorbate by finite differences in our DFT code, 2 runs (106 atoms): 492 to 784 s each on 16 vCPUs (AMD EPYC)."]}